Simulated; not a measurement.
{"material": "amorphous SiO₂/largely crystalline HfO₂ with an oxide layer of 75% Yb and 25% In", "family": "dipole layers between amorphous silica and largely crystalline hafnia", "design": {"dopant": "Yb", "codopant": "In", "share": 25}, "added_cations_1e14_per_cm2": {"In": 1.81, "Yb": 5.44}, "method": "Learned potentials made this structure. NEP89 quenched the two films, and PET-MAD relaxed them, and then, with every mass set to 25 u, melted the middle of the stack at 5000 K, held it at 3200 K for 4.5 ps, cooled it to 1400 K in 9 ps and then to 100 K, and relaxed it. r²SCAN in VASP at 420 eV (PAW, Γ point, dipole correction) then relaxed it for up to 12 steps, towards 0.12 eV/Å. Atoms tagged 0 stayed where the potentials put them, and those tagged 2 moved as one body. A threshold shift is the vacuum step of a blank, which is the same stack with a layer of HfO₂, less this stack's. The learned potential is poor for open 4f shells, so it melted Lu in place of Yb, and only the DFT relaxation tells the two apart. There Yb is trivalent, with its 4f electrons held in the core, so their levels are left out of the gap. Our DFT code has no PAW file of Eu, Gd or Yb with 4f in the core, so VASP calculated these cells. The undoped ones are our DFT code's.", "check_against_measurements": "This method missed its check: for six elements, differences between mean shifts were 0.32 V off, where 0.25 was allowed and predicting no change gives 0.44. That supports a large change's direction, and not its size. The other quantities are unchecked. No measured shift was compared for In. No measured shift was compared for Yb.", "limits": "There is no silicon channel, gate metal or fixed charge, and the layer was put at the interface by hand. The potentials have no explicit long-range electrostatics. PET-MAD's energies favour large dipoles more than r²SCAN's do, so it probably exaggerates differences between layers. The slab's free faces can set its gap. The melt's height is fixed by an assumed volume for each oxide, which the added thickness mostly repeats.", "note": "This is one small glass. Its step scatters from glass to glass by 0.6 to 1.2 V, depending on the layer, so only the mean of many is a prediction. A state's shares are of its weight inside VASP's PAW spheres, and another division would give other shares.", "zero_of_the_shifts": "The blank only adds HfO₂ to HfO₂, which should shift nothing, yet its vacuum step lies 0.26 ± 0.05 V from that of the stack with no layer, for an unknown cause. So the zero of these shifts is unsure by about that much, and those from the blank were mostly more negative than the measured ones. This layer's mean shift is negative from the blank and positive from the stack with no layer, so the calculation doesn't show which way it moves a threshold.", "threshold_shift_of_all_cells_V": {"mean": -0.165, "standard_error": 0.072, "cells": 125, "mean_from_the_stack_with_no_layer": 0.103}, "r2SCAN": {"vacuum_step_hafnia_less_silica_eV": -2.099, "slab_gap_eV": 3.624, "highest_filled_state_shares": {"Si": 0.0, "O": 0.89, "Hf": 0.0, "Yb": 0.1, "In": 0.01}, "lowest_empty_state_shares": {"Si": 0.02, "O": 0.36, "Hf": 0.24, "Yb": 0.12, "In": 0.27}, "threshold_shift_V": 0.619, "largest_force_left_eV_per_angstrom": 0.118, "dopants": {"In": {"effective_coordination_number": 4.57, "oxygen_bond_angstrom": 2.111, "share_of_its_oxygens_on_Si": 0.4, "share_of_its_oxygens_on_Hf": 0.5}, "Yb": {"effective_coordination_number": 4.77, "oxygen_bond_angstrom": 2.174, "share_of_its_oxygens_on_Si": 0.48, "share_of_its_oxygens_on_Hf": 0.52}}, "Si_O_Si_bridges": 43, "oxygens_on_one_Si": 11, "O_O_bonds": 0}, "structure_from_the_learned_potentials": {"cell_angstrom": [10.5, 10.5, 29.0], "elements": "Si O Si O O O O O O Si O O Si O O O Si O O O Si O O O Si O O O O O Si O Si Si Si Si Si Si O O O O O Si Si O O O Si O O Si O Si Si O O Si O Si O O O O Si O O O O O Si O O Hf O O O O O O O O Hf Hf O Hf O O Hf O O O O O O O O O Hf Hf Hf Hf Hf Hf Hf O Hf O O O O O Hf Hf Hf Hf O O O Hf O O O Hf O O O Hf O O O O O Hf Hf O O O O Hf O Hf O O O O O O Yb In Yb O Yb O O O O O Yb Yb Yb O O In", "tags": "00101001100001000111111100000101000011100011011011010110011001000110111021122122111211212121211222121211122111121121221122221122221212211212122111111111111111111111", "positions_angstrom": [[4.132, 8.754, 5.873], [2.688, 8.373, 5.171], [8.736, 6.229, 12.907], [7.721, 10.191, 6.234], [7.608, 5.63, 11.883], [3.812, 10.216, 6.48], [1.936, 1.716, 5.991], [3.975, 3.323, 9.989], [3.808, 1.356, 12.616], [5.612, 3.394, 6.584], [0.353, 2.418, 8.081], [10.269, 0.332, 6.587], [8.254, 7.881, 8.408], [9.37, 2.885, 10.251], [8.756, 3.938, 7.843], [3.432, 5.638, 8.291], [9.342, 2.672, 8.674], [2.088, 1.807, 10.765], [1.38, 5.558, 12.219], [6.404, 2.943, 10.845], [4.184, 7.835, 11.455], [5.92, 5.306, 9.893], [4.188, 0.036, 15.095], [1.229, 6.468, 9.81], [0.407, 1.832, 6.542], [3.043, 1.366, 8.26], [9.001, 9.326, 8.391], [4.945, 4.82, 6.161], [0.233, 7.231, 5.492], [1.431, 8.287, 11.734], [9.237, 6.753, 5.931], [3.522, 7.642, 9.981], [8.638, 3.799, 6.216], [2.546, 6.866, 8.916], [3.883, 5.871, 6.736], [1.753, 7.31, 6.018], [0.894, 6.817, 11.381], [6.741, 2.182, 12.243], [6.272, 0.62, 12.1], [9.83, 2.774, 5.715], [2.514, 5.866, 5.841], [5.71, 3.415, 8.189], [0.406, 2.612, 12.424], [2.052, 1.824, 12.425], [7.04, 8.724, 6.015], [8.078, 7.429, 13.784], [9.365, 5.054, 13.814], [8.46, 1.379, 8.196], [5.518, 3.75, 9.749], [9.671, 0.441, 11.369], [4.424, 7.41, 6.761], [6.788, 6.39, 10.713], [5.634, 8.903, 5.21], [3.228, 6.999, 14.266], [9.615, 2.012, 11.615], [9.16, 6.843, 7.554], [8.917, 5.226, 5.503], [3.358, 1.826, 9.77], [7.851, 7.241, 9.817], [3.354, 1.25, 6.692], [6.888, 8.104, 7.536], [9.801, 7.073, 11.927], [7.098, 3.296, 5.919], [4.581, 2.198, 6.18], [8.854, 0.055, 7.346], [4.47, 0.714, 10.192], [8.32, 2.33, 12.584], [1.863, 7.658, 7.638], [5.744, 7.428, 11.344], [3.588, 6.958, 12.706], [4.711, 0.334, 11.743], [8.114, 7.74, 5.268], [9.152, 1.609, 23.775], [9.276, 10.244, 16.271], [7.948, 5.184, 20.116], [6.343, 1.606, 23.825], [9.152, 5.111, 23.772], [8.078, 8.649, 20.195], [1.413, 3.358, 22.013], [3.908, 8.607, 23.776], [2.774, 8.535, 20.126], [10.457, 5.161, 20.063], [1.482, 8.553, 18.459], [10.447, 10.356, 23.402], [0.123, 1.608, 19.683], [7.146, 1.563, 17.943], [3.903, 1.614, 23.771], [2.67, 5.346, 20.141], [7.78, 1.608, 22.302], [5.9, 2.133, 16.584], [3.944, 6.857, 21.816], [2.903, 6.924, 17.94], [9.158, 8.609, 23.776], [0.282, 3.579, 18.16], [2.516, 8.309, 14.957], [3.9, 5.111, 23.776], [6.342, 5.107, 23.826], [3.938, 3.364, 21.816], [7.056, 5.291, 18.241], [5.197, 6.858, 23.402], [6.921, 8.788, 18.46], [2.531, 5.109, 22.3], [9.425, 3.343, 19.702], [9.432, 6.934, 19.78], [4.068, 6.786, 19.686], [6.663, 3.358, 22.012], [10.45, 6.858, 23.397], [5.094, 5.406, 18.495], [7.74, 9.012, 16.281], [8.051, 1.626, 20.09], [0.317, 10.047, 17.682], [9.189, 3.357, 21.818], [1.401, 5.211, 18.595], [3.949, 5.317, 16.53], [7.78, 5.108, 22.302], [4.078, 10.221, 19.665], [9.192, 10.356, 21.818], [1.093, 5.108, 23.823], [5.762, 0.118, 18.566], [9.572, 10.459, 19.812], [1.092, 1.607, 23.829], [6.349, 8.609, 23.827], [6.666, 10.357, 22.01], [5.192, 3.358, 23.4], [8.326, 10.36, 18.237], [5.346, 8.358, 19.742], [6.668, 6.859, 22.015], [5.2, 10.356, 23.4], [1.416, 10.358, 22.014], [3.942, 10.355, 21.819], [0.327, 6.887, 18.144], [9.192, 6.859, 21.816], [3.088, 9.75, 17.904], [2.535, 8.609, 22.302], [2.529, 1.608, 22.302], [2.959, 1.327, 19.828], [7.25, 5.298, 16.228], [1.419, 6.86, 22.008], [4.927, 4.118, 15.478], [10.443, 3.357, 23.402], [4.659, 6.983, 15.127], [7.784, 8.608, 22.303], [1.099, 8.606, 23.825], [5.76, 7.722, 17.203], [10.372, 9.782, 14.716], [7.903, 3.449, 18.212], [2.114, 1.543, 16.086], [4.227, 9.338, 12.011], [4.163, 2.147, 14.775], [1.98, 10.4, 14.875], [4.219, 8.912, 16.294], [2.441, 2.909, 13.635], [10.398, 9.426, 12.534], [8.081, 7.014, 18.263], [6.052, 2.747, 13.597], [2.716, 4.082, 17.475], [2.503, 5.683, 14.95], [8.421, 1.555, 16.241], [0.925, 4.4, 13.736], [1.778, 1.976, 18.079], [7.124, 3.341, 15.305], [1.512, 0.355, 12.942], [0.131, 8.685, 19.968], [6.97, 7.226, 15.452]]}, "structure_after_r2SCAN": {"cell_angstrom": [10.5, 10.5, 29.0], "elements": "Si O Si O O O O O O Si O O Si O O O Si O O O Si O O O Si O O O O O Si O Si Si Si Si Si Si O O O O O Si Si O O O Si O O Si O Si Si O O Si O Si O O O O Si O O O O O Si O O Hf O O O O O O O O Hf Hf O Hf O O Hf O O O O O O O O O Hf Hf Hf Hf Hf Hf Hf O Hf O O O O O Hf Hf Hf Hf O O O Hf O O O Hf O O O Hf O O O O O Hf Hf O O O O Hf O Hf O O O O O O Yb In Yb O Yb O O O O O Yb Yb Yb O O In", "tags": "00101001100001000111111100000101000011100011011011010110011001000110111021122122111211212121211222121211122111121121221122221122221212211212122111111111111111111111", "positions_angstrom": [[4.132, 8.754, 5.873], [2.688, 8.373, 5.171], [8.786, 6.21, 12.845], [7.721, 10.191, 6.234], [7.582, 5.641, 11.903], [3.812, 10.216, 6.48], [1.936, 1.716, 5.991], [3.996, 3.322, 10.008], [3.836, 1.361, 12.585], [5.612, 3.394, 6.584], [0.353, 2.418, 8.081], [10.269, 0.332, 6.587], [8.254, 7.881, 8.408], [9.394, 2.898, 10.253], [8.756, 3.938, 7.843], [3.432, 5.638, 8.291], [9.342, 2.672, 8.674], [2.093, 1.832, 10.74], [1.426, 5.547, 12.283], [6.458, 2.92, 10.78], [4.198, 7.842, 11.431], [5.92, 5.31, 9.904], [4.324, 0.062, 14.983], [1.261, 6.422, 9.823], [0.407, 1.832, 6.542], [3.043, 1.366, 8.26], [9.001, 9.326, 8.391], [4.945, 4.82, 6.161], [0.233, 7.231, 5.492], [1.468, 8.241, 11.757], [9.237, 6.753, 5.931], [3.526, 7.66, 9.963], [8.638, 3.799, 6.216], [2.546, 6.866, 8.916], [3.883, 5.871, 6.736], [1.753, 7.31, 6.018], [0.942, 6.768, 11.385], [6.772, 2.167, 12.174], [6.298, 0.604, 12.062], [9.83, 2.774, 5.715], [2.514, 5.866, 5.841], [5.71, 3.415, 8.189], [0.427, 2.631, 12.441], [2.079, 1.851, 12.388], [7.04, 8.724, 6.015], [8.242, 7.486, 13.706], [9.362, 5.019, 13.782], [8.46, 1.379, 8.196], [5.53, 3.757, 9.737], [9.7, 0.458, 11.358], [4.424, 7.41, 6.761], [6.79, 6.401, 10.705], [5.634, 8.903, 5.21], [3.308, 6.973, 14.241], [9.649, 2.029, 11.61], [9.16, 6.843, 7.554], [8.917, 5.226, 5.503], [3.37, 1.834, 9.755], [7.868, 7.23, 9.817], [3.354, 1.25, 6.692], [6.888, 8.104, 7.536], [9.838, 6.983, 11.829], [7.098, 3.296, 5.919], [4.581, 2.198, 6.18], [8.854, 0.055, 7.346], [4.477, 0.709, 10.17], [8.341, 2.326, 12.576], [1.863, 7.658, 7.638], [5.766, 7.47, 11.312], [3.642, 6.937, 12.678], [4.729, 0.326, 11.714], [8.114, 7.74, 5.268], [9.429, 1.674, 23.628], [9.501, 10.33, 16.202], [8.204, 5.252, 19.997], [6.62, 1.671, 23.679], [9.43, 5.176, 23.626], [8.333, 8.722, 20.054], [1.69, 3.422, 21.867], [4.185, 8.672, 23.63], [3.013, 8.596, 20.005], [10.697, 5.217, 19.931], [1.7, 8.608, 18.359], [10.724, 10.42, 23.255], [0.371, 1.687, 19.548], [7.366, 1.644, 17.785], [4.18, 1.678, 23.624], [2.914, 5.421, 20.014], [8.057, 1.673, 22.156], [6.121, 2.158, 16.435], [4.221, 6.922, 21.67], [3.119, 6.977, 17.834], [9.436, 8.674, 23.629], [0.484, 3.661, 18.008], [2.634, 8.305, 14.935], [4.177, 5.176, 23.63], [6.619, 5.172, 23.68], [4.215, 3.429, 21.67], [7.279, 5.34, 18.135], [5.474, 6.923, 23.255], [7.157, 8.882, 18.345], [2.809, 5.174, 22.154], [9.661, 3.401, 19.567], [9.661, 6.992, 19.64], [4.292, 6.866, 19.556], [6.94, 3.423, 21.866], [10.727, 6.923, 23.251], [5.328, 5.508, 18.37], [8.012, 9.066, 16.223], [8.331, 1.688, 19.986], [0.524, 10.111, 17.62], [9.466, 3.422, 21.672], [1.625, 5.273, 18.486], [4.157, 5.341, 16.457], [8.057, 5.173, 22.155], [4.316, 10.281, 19.529], [9.469, 10.421, 21.671], [1.371, 5.173, 23.677], [6.002, 0.202, 18.472], [9.823, 10.53, 19.673], [1.37, 1.672, 23.683], [6.626, 8.674, 23.681], [6.944, 10.422, 21.863], [5.47, 3.423, 23.253], [8.543, 10.457, 18.131], [5.576, 8.426, 19.593], [6.945, 6.924, 21.869], [5.477, 10.421, 23.254], [1.693, 10.423, 21.867], [4.22, 10.42, 21.672], [0.55, 6.951, 18.037], [9.47, 6.924, 21.669], [3.298, 9.807, 17.807], [2.812, 8.674, 22.156], [2.806, 1.673, 22.156], [3.208, 1.382, 19.727], [7.406, 5.339, 16.137], [1.696, 6.925, 21.861], [5.084, 4.127, 15.399], [10.72, 3.422, 23.256], [4.761, 6.967, 15.077], [8.062, 8.673, 22.157], [1.377, 8.671, 23.678], [5.98, 7.856, 17.065], [10.532, 9.749, 14.67], [8.108, 3.506, 18.125], [2.259, 1.564, 15.99], [4.228, 9.341, 12.002], [4.253, 2.185, 14.686], [2.139, 10.397, 14.764], [4.377, 8.933, 16.178], [2.503, 2.946, 13.579], [10.442, 9.423, 12.49], [8.275, 7.063, 18.155], [6.073, 2.765, 13.504], [2.951, 4.098, 17.436], [2.6, 5.665, 14.956], [8.647, 1.633, 16.115], [0.968, 4.381, 13.794], [2.006, 2.054, 17.973], [7.269, 3.411, 15.111], [1.538, 0.373, 12.879], [0.367, 8.741, 19.857], [7.18, 7.296, 15.39]]}, "run_times": ["melt and quench of 2 cells with the learned potential PET-MAD, 64 runs (164 atoms): 4,088 to 6,541 s each on 4 vCPUs (AMD EPYC).", "r²SCAN relaxation in VASP, 127 runs (164 atoms): 902 to 9,894 s each on 16 vCPUs (AMD EPYC, Intel Xeon).", "HSE06 single point in VASP, 4 runs (164 atoms): 1,234 to 2,274 s each on 16 vCPUs (AMD EPYC).", "r²SCAN relaxation in VASP, with no result as it passed its time limit: 24,004 s on 16 vCPUs (AMD EPYC)."]}